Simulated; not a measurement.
{"formula": "Ba3Ti2TaO9", "space_group": "P-3m1", "property": "plasma frequency and Fermi velocity", "method": {"name": "r²SCAN+U (U = 1.4 eV on Ti)", "program": "The DFT code and BoltzTraP2 26.3.1", "known_error": "In our tests on 28 metals, its plasma frequencies missed the measured ones by 13% in the median and were mostly too high, most of all in the magnets Fe and FeSn, at 1.7 and 2.6 times the measured."}, "notes": ["BoltzTraP2 interpolated the bands from 336 irreducible k-points. The sums over the Fermi surface are at 300 K, without spin–orbit coupling. The plasma frequency is Drude's, unscreened. All electrons are taken to have one mean free path λ, which isn't calculated. Correlations that make electrons heavier are left out.", "These figures depend on the U, and this method can leave a real Mott insulator metallic.", "These are the figures of the magnetic order that is given, and can change much with that order.", "The remaining notes are on the crystal's structure and ground state.", "r²SCAN+U can choose the wrong magnetic order, or give one to a crystal that really has none.", "A U can give moments to a compound with one d electron that really has none, as it does the metal SrVO₃, and VO₂, whose ions really pair."], "caution": "The crystal's structure or ground state is in some doubt; see the notes after the results.", "structure": {"cell": {"a": 5.721, "c": 6.99}, "sites": [["Ba", "1a", 0, 0, 0], ["Ba", "2d", "1/3", "2/3", 0.3312], ["Ti", "2d", "1/3", "2/3", 0.8432], ["Ta", "1b", 0, 0, 0.5], ["O", "3e", 0.5, 0, 0], ["O", "6i", 0.1653, 0.8347, 0.6656]], "relaxed_in": "r²SCAN+U (U = 1.4 eV on Ti)", "starting_structure": "a guess, made by putting other elements into another crystal's structure, and relaxing or resizing it with learned potentials"}, "values": {"plasma_frequency_eV": 1.68, "rms_fermi_velocity_1e5_m_per_s": 3.26, "resistivity_times_mean_free_path_1e-16_ohm_m2": 59.4, "lowest_plasma_frequency_eV": 1.47, "highest_plasma_frequency_eV": 1.77, "resistivity_times_mean_free_path_along_best_axis_1e-16_ohm_m2": 54.5, "resistivity_times_mean_free_path_along_worst_axis_1e-16_ohm_m2": 72.4, "spin_polarisation_of_current_percent": 100}, "ground_state": {"method": "r²SCAN+U", "program": "dft", "energy_above_hull_meV_per_atom": 3, "magnetic_order": "ferromagnetic", "kind_of_order_is_decided_in_this_method": false}, "notes_on_the_results": {"notes": ["The plasma frequency is 1.77 eV in the ab plane and 1.47 along c, with a root mean square of 1.68.", "The resistivity times λ is 54.5 × 10⁻¹⁶ Ω m² in the ab plane and 72.4 along c, with a harmonic mean of 59.4.", "The mean plasma frequency is 1.68 eV for the majority spin and 0.02 eV for the minority spin, which add in squares. In these sums the two spins have 0.13 and 0.00 states per eV and atom. With one relaxation time, the current's spin polarisation is 100%, in favour of the majority spin.", "The remaining notes are on the crystal's structure and ground state.", "The magnetic order is undecided, since the lowest states are too close to rank with confidence.", "The Ti ions lie on a symmetry axis and, by a rough count from the net moment, may have their d level partly filled, and no run started from a Jahn–Teller distortion that alternates from ion to ion. So r²SCAN+U could have missed a gap that needs such a distortion, or an order of the orbitals or charges.", "The ground state's Fermi level lies about 0.8 eV above a gap of about 2.2 eV, with 1 electron between them for every 15 atoms.", "The crystal comes out as a metal with its U, which suits insulators: a U favours moments, and an order of charges or orbitals that would open a gap can be missed."]}, "run_times": {"this_property": ["r²SCAN+U single point with band energies, 5 runs (15 atoms, 576 k-points, spin-polarised): from 19 s (bands at 55 k-points) to 39 s (bands at 320 k-points) on 16 vCPUs (AMD EPYC), summing to 2.5 min.", "BoltzTraP2, band interpolation and Boltzmann transport, 3 runs (15 atoms, 7 bands): from 3 s (55 irreducible k-points) to 3 s (336 irreducible k-points) on 4 vCPUs (AMD EPYC), summing to 9 s.", "Together these used 40 vCPU-minutes."]}}